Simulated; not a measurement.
{"material": "amorphous HfO₂", "defect": "Pd in place of Hf", "method": "These results are calculated by density functional theory, in the hybrid HSE06 unless a key names another functional. The film is modelled by 6 periodic cells, with no surface, which were chosen from 12 for a low energy and a wide gap. First the learned potential PET-MAD-S 1.6 quenched them from the melt at about 70 K/ps, with springs to keep hot anions from pairing. r²SCAN then aged each by keeping whichever of over 100 local disturbances lowered it, and r²SCAN+rVV10 relaxed it to zero stress. Plain r²SCAN then relaxed its atoms once more. Each site is a random Hf atom of a cell. The film only relaxes about the defect, and isn't melted or annealed with it, so an impurity that was there during growth may be bonded otherwise. Our plane-wave PAW DFT code relaxed each charge at fixed volume and spin, first in r²SCAN (500 eV) from distorted starts and from the neighbouring charges' structures, and then in HSE06 (450 eV) from the best of those, at Γ. Spin–orbit coupling and zero-point motion are left out. Charged cells have Kumagai and Oba's correction, and vertical levels that of Gake et al., both in our own code, with the film's dielectric constants from perturbation theory in r²SCAN, at Γ in one to three of its cells.", "known_error": "In our tests, mostly on vacancies, H and main-group guests in oxides and nitrides, a site's thermodynamic level in HSE06 moved by 0.05 eV in VASP at the same structures (root mean square), by 0.2 in a cell four times as large, and by 0.2 with 60% more starts, which moved a mean of six sites by 0.1. Most hardly moved, and a few by 1 eV or more. Those starts moved HSE06's vertical levels by 0.4 eV, and formation energies in both HSE06 and r²SCAN by 0.2, apart from two sites in Si₃N₄. Where we compared them, HSE06's gaps of such cells lay from about 1.5 eV under measured ones (SiO₂ and AlN) to about 1 over (Nb₂O₅), so whether a level near an edge is in a real film's gap isn't settled.", "check_against_measurements": "In HSE06, eleven vertical levels in amorphous oxides were 0.9 eV from measured absorption, photoemission and detrapping energies (root mean square), which misses our bar of 0.6, though an absorption also has the attraction that these leave out. The error in a change was 1.2 eV, against 2.1 for predicting none. HSE06's thermodynamic levels in two silicate glasses failed against redox potentials in melts: under 80% of pairs were in order, and changes were worse than predicting none. A melt compensates each charge and these cells don't, and the errors follow the defect's charge, by about 1 eV for each unit.", "definitions": "A level is the Fermi level at which two relaxed charges are equal in energy, whatever barrier lies between them. A vertical level keeps the atoms of its first charge, and has no attraction between electron and hole. Each method's edges are its own highest filled and lowest empty levels of the same cell with nothing added. They can be tail states, and they and the film's own traps can lie on the miscoordinated atoms that a fast quench leaves. U is the level at which a charge gains an electron less that at which it loses one. It is given only at sites where every carrier is on or beside the defect, and the spin on the Pd changes in both steps with no bond between anions made or broken, so its mean needn't be the difference of the mean levels. A carrier counts as spread if under about half of it lies in a sphere of 15 atoms' volume. So small a cell can't hold a shallow, hydrogen-like state. A state with no unpaired electron is spin-restricted. Each method has its own state of each charge, which is the lowest that it found, except that one with a spread carrier has to be 0.7 eV lower to count, and one with a carrier trapped elsewhere 0.5 eV. Charges that weren't tried can be lower, as the film itself can trap further carriers. A bond is any contact within 0.45 Å of the covalent radii's sum that no third atom bridges at over 80°. Formation energies have the Fermi level at the method's own valence edge, and exchange atoms with fcc Pd and hcp Hf. They leave out what the glass itself gained, where undoing the defect shows a gain. If the Pd held all the change, its formal valence would be the charge plus 4. An atom's spin or share is that in its Voronoi cell.", "charges_tried": ["+1", "0", "−1", "−2", "−3", "−4"], "site": "3 of 6", "place_angstrom": [6.45, 10.24, 3.34], "bonds_of_the_Hf_that_was_there_in_r2scan": "O at 2.00, O at 2.04, O at 2.09, O at 2.11, O at 2.12, O at 2.19, O at 2.43 Å", "the_host_cells_atoms_by_number_of_bonds_in_r2scan": {"Hf": {"5": 1, "6": 13, "7": 21, "8": 1}, "O": {"2": 1, "3": 49, "4": 21, "5": 1}}, "structure_before_relaxing_made_from_the_r2scan_host": {"lattice_angstrom": [[10.938, -0.028, -0.03], [-0.025, 11.198, -0.152], [-0.032, -0.155, 10.97]], "positions_angstrom": {"Hf1": [6.68, 6.66, 3.52], "Hf2": [5.98, 1.16, 1.39], "Hf3": [10.53, 9.28, 6.73], "Hf4": [8.79, 0.35, 9.76], "Hf5": [5.12, 8.15, 1.07], "Hf6": [5.06, 5.29, 9.14], "Hf7": [2.03, 9.23, 1.51], "Hf8": [10.78, 1.2, 7.3], "Hf9": [0.88, 11.02, 4.26], "Hf10": [2.1, 4.07, 8.31], "Hf11": [7.64, 8.37, 9.2], "Hf12": [6.44, 10.15, 6.79], "Hf13": [2.28, 2.23, 1.56], "Hf14": [10.41, 8.07, 0.11], "Hf15": [1.04, 5.84, 5.53], "Hf16": [5.57, 2.1, 8.78], "Hf17": [10.15, 6.3, 8.27], "Hf18": [4.31, 5.18, 5.21], "Hf19": [4.87, 4.41, 1.29], "Hf20": [6.79, 6.37, 6.71], "Hf21": [10.22, 4.42, 2.96], "Hf22": [9.7, 7.99, 3.35], "Hf23": [2.2, 5.89, 10.92], "Hf24": [1.15, -0.02, 10.28], "Hf25": [4.48, 10.11, 9.85], "Hf26": [7.17, 3.62, 3.73], "Hf27": [3.73, 8.35, 4.34], "Hf28": [1.99, 2.65, 5.27], "Hf29": [8.8, 1.16, 4.87], "Hf30": [8.14, 5.59, 0.51], "Hf31": [3.17, 10.43, 6.83], "Hf32": [9.12, 10.87, 1.59], "Hf33": [5.0, 1.33, 5.14], "Hf34": [8.44, 3.49, 8.12], "Hf35": [10.64, 3.07, 10.77], "O36": [4.13, 3.11, 4.81], "O37": [10.12, 0.3, 3.44], "O38": [2.72, 10.81, 8.86], "O39": [5.93, 8.7, 10.24], "O40": [3.45, 8.84, 10.97], "O41": [2.77, 8.72, 6.07], "O42": [6.44, 3.84, 8.11], "O43": [6.55, 6.6, 8.76], "O44": [6.88, 2.2, 5.1], "O45": [9.47, 10.98, 6.2], "O46": [2.85, 4.48, 1.15], "O47": [9.28, 4.02, 1.08], "O48": [10.67, 6.25, 3.95], "O49": [9.57, 6.83, 1.56], "O50": [7.49, 10.39, 8.51], "O51": [5.23, 0.78, 10.31], "O52": [7.72, 0.53, 11.42], "O53": [2.3, 9.81, 3.5], "O54": [0.19, 7.32, 6.65], "O55": [2.79, 6.46, 4.64], "O56": [10.61, 10.83, 8.56], "O57": [3.47, 7.97, 2.3], "O58": [5.57, 10.28, 1.34], "O59": [8.95, 9.64, -0.3], "O60": [5.37, 0.91, 7.2], "O61": [8.14, 7.46, 4.57], "O62": [7.1, 8.33, 7.02], "O63": [10.7, 9.17, 4.68], "O64": [1.09, 4.36, 10.06], "O65": [9.1, 3.02, 3.86], "O66": [0.47, 6.8, 9.77], "O67": [8.19, 9.33, 2.62], "O68": [4.89, 10.07, 5.2], "O69": [5.29, 7.09, 5.11], "O70": [1.27, 7.32, 1.15], "O71": [0.41, 4.92, 7.39], "O72": [1.51, 1.97, 10.61], "O73": [8.54, 5.43, 7.22], "O74": [4.37, 6.29, 0.14], "O75": [7.69, 0.67, 2.88], "O76": [10.01, 2.09, 9.04], "O77": [4.01, 3.38, 8.98], "O78": [9.32, 4.5, 9.63], "O79": [0.77, 4.07, 4.46], "O80": [5.13, 5.16, 3.13], "O81": [9.46, 8.28, 8.15], "O82": [4.26, 2.41, 1.27], "O83": [7.54, 1.86, 9.11], "O84": [6.68, 6.8, 1.4], "O85": [0.9, 9.48, -0.3], "O86": [7.26, 10.9, 5.1], "O87": [6.61, 5.03, 5.09], "O88": [9.15, 2.34, 6.62], "O89": [2.61, 4.49, 6.27], "O90": [5.66, 8.41, 3.12], "O91": [1.95, 1.58, 3.46], "O92": [3.05, 0.81, 5.67], "O93": [2.23, 11.33, 0.97], "O94": [5.2, 0.71, 3.31], "O95": [0.23, 1.56, 5.35], "O96": [3.02, 5.78, 8.99], "O97": [1.09, 10.68, 6.47], "O98": [4.92, 5.58, 7.08], "O99": [10.31, 0.84, 0.31], "O100": [0.56, 3.38, 1.78], "O101": [10.72, 9.29, 1.93], "O102": [6.3, 4.62, -0.23], "O103": [8.11, 5.24, 2.87], "O104": [4.79, 9.66, 7.92], "O105": [6.48, 3.09, 1.97], "O106": [8.74, 6.89, 10.13], "O107": [1.59, 2.31, 7.4], "Pd108": [6.45, 10.24, 3.34]}}, "gap_in_hse06_ev": 5.76, "gap_in_r2scan_ev": 4.62, "levels": [{"charges": "+1/0", "above_valence_edge_in_hse06_ev": 0.68, "below_conduction_edge_in_hse06_ev": 5.08, "above_valence_edge_in_r2scan_ev": 0.16, "notes_on_hse06": ["Here the spin changes on the atoms beside the Pd, and hardly on the Pd itself."]}, {"charges": "0/−1", "above_valence_edge_in_hse06_ev": 2.13, "below_conduction_edge_in_hse06_ev": 3.63, "above_valence_edge_in_r2scan_ev": 1.49}, {"charges": "−1/−2", "above_valence_edge_in_hse06_ev": 2.13, "below_conduction_edge_in_hse06_ev": 3.63, "above_valence_edge_in_r2scan_ev": 1.52}, {"charges": "−2/−3", "above_valence_edge_in_hse06_ev": 4.03, "below_conduction_edge_in_hse06_ev": 1.73, "above_valence_edge_in_r2scan_ev": 3.21}, {"charges": "−3/−4", "above_valence_edge_in_hse06_ev": 3.91, "below_conduction_edge_in_hse06_ev": 1.85, "above_valence_edge_in_r2scan_ev": 2.94}, {"charges": "0/−2", "above_valence_edge_in_hse06_ev": 2.13, "below_conduction_edge_in_hse06_ev": 3.63, "above_valence_edge_in_r2scan_ev": 1.5}, {"charges": "−2/−4", "above_valence_edge_in_hse06_ev": 3.97, "below_conduction_edge_in_hse06_ev": 1.79, "above_valence_edge_in_r2scan_ev": 3.08}], "vertical_levels": [{"from_charge": "+1", "to_charge": "0", "above_valence_edge_in_hse06_ev": 1.88, "below_conduction_edge_in_hse06_ev": 3.88}, {"from_charge": "0", "to_charge": "−1", "above_valence_edge_in_hse06_ev": 3.99, "below_conduction_edge_in_hse06_ev": 1.76}, {"from_charge": "−1", "to_charge": "0", "above_valence_edge_in_hse06_ev": 0.39, "below_conduction_edge_in_hse06_ev": 5.37}, {"from_charge": "−1", "to_charge": "−2", "above_valence_edge_in_hse06_ev": 3.47, "below_conduction_edge_in_hse06_ev": 2.29}, {"from_charge": "−2", "to_charge": "−1", "above_valence_edge_in_hse06_ev": 0.92, "below_conduction_edge_in_hse06_ev": 4.83}, {"from_charge": "−2", "to_charge": "−3", "above_valence_edge_in_hse06_ev": 5.44, "below_conduction_edge_in_hse06_ev": 0.32}, {"from_charge": "−3", "to_charge": "−2", "above_valence_edge_in_hse06_ev": 2.62, "below_conduction_edge_in_hse06_ev": 3.14}, {"from_charge": "−3", "to_charge": "−4", "above_valence_edge_in_hse06_ev": 6.23, "below_conduction_edge_in_hse06_ev": -0.47, "notes_on_hse06": ["Here it lies within the conduction band."]}, {"from_charge": "−4", "to_charge": "−3", "above_valence_edge_in_hse06_ev": 2.58, "below_conduction_edge_in_hse06_ev": 3.18}], "u_by_charge_in_hse06_ev": {"−1": 0.0, "−2": 1.9, "−3": -0.12}, "states_in_hse06": [{"charge": "+1", "unpaired_electrons": 1, "carriers": "on or beside the defect", "lowest_of_the_charges_tried_at_fermi_levels": "below 0.68 eV", "formation_energy_in_r2scan_ev": 9.55, "correction_included_in_hse06_ev": -0.02, "bonds_of_the_added_Pd": "O at 1.94, O at 1.95, O at 1.96, O at 1.97, O at 2.01, O at 2.03 Å", "atoms_with_most_spin": [{"atom": "O58", "spin": 0.57, "from_the_added_atom_angstrom": 2.0, "bonds": "Pd at 2.01, Hf at 2.23, Hf at 2.26, Hf at 2.70 Å"}, {"atom": "O39", "spin": 0.33, "from_the_added_atom_angstrom": 3.9, "bonds": "Hf at 2.10, Hf at 2.12, Hf at 2.14 Å"}], "other_minima": [{"uncorrected_energy_over_this_in_hse06_ev": 0.87, "unpaired_electrons": 3, "carriers": "some trapped elsewhere in the film"}, {"uncorrected_energy_over_this_in_hse06_ev": 1.26, "unpaired_electrons": 3}], "unpaired_electrons_tried_in_either_method": [1, 3, 5], "starts": {"HSE06": 6, "r²SCAN": 18}, "largest_force_ev_per_angstrom": 0.019, "relaxed_positions_of_atoms_that_moved_over_0.15_angstrom": {"Hf33": [4.96, 1.17, 5.05], "O39": [6.01, 8.82, 10.39], "O43": [6.45, 6.7, 8.81], "O44": [6.83, 2.08, 4.98], "O58": [5.75, 10.19, 1.23], "O68": [4.75, 10.14, 5.39], "O86": [7.26, 10.66, 4.85], "O90": [5.68, 8.57, 3.17], "O94": [5.19, 0.46, 3.18], "Pd108": [6.65, 10.28, 3.02]}}, {"charge": "0", "unpaired_electrons": 0, "carriers": "on or beside the defect", "lowest_of_the_charges_tried_at_fermi_levels": "above 0.68 eV and below 2.13 eV", "formation_energy_in_r2scan_ev": 9.71, "bonds_of_the_added_Pd": "O at 1.94, O at 1.94, O at 1.97, O at 1.97, O at 2.02, O at 2.02 Å", "unpaired_electrons_tried_in_either_method": [0, 2, 4], "starts": {"HSE06": 1, "r²SCAN": 11}, "largest_force_ev_per_angstrom": 0.024, "relaxed_positions_of_atoms_that_moved_over_0.15_angstrom": {"Hf33": [4.99, 1.18, 5.08], "O40": [3.51, 9.0, 11.07], "O58": [5.92, 10.2, 1.26], "O68": [4.72, 10.14, 5.37], "O86": [7.2, 10.77, 4.95], "O90": [5.67, 8.6, 3.2], "O94": [5.16, 0.5, 3.22], "Pd108": [6.61, 10.33, 3.08]}}, {"charge": "−1", "unpaired_electrons": 1, "carriers": "on or beside the defect", "formation_energy_in_r2scan_ev": 11.2, "correction_included_in_hse06_ev": 0.2, "bonds_of_the_added_Pd": "O at 1.97, O at 1.98, O at 1.98, O at 2.05, O at 2.18 Å", "atoms_with_most_spin": [{"atom": "Pd108", "spin": 0.61}, {"atom": "O86", "spin": 0.18, "from_the_added_atom_angstrom": 2.2, "bonds": "Hf at 2.02, Hf at 2.13, Pd at 2.18, Hf at 2.47 Å"}], "unpaired_electrons_tried_in_either_method": [1, 3], "starts": {"HSE06": 1, "r²SCAN": 14}, "largest_force_ev_per_angstrom": 0.027, "relaxed_positions_of_atoms_that_moved_over_0.15_angstrom": {"Hf33": [5.07, 1.17, 5.11], "O40": [3.36, 8.69, 10.92], "O58": [5.22, 10.33, 1.01], "O68": [4.73, 10.12, 5.42], "O86": [7.1, 11.0, 5.1], "O90": [5.66, 8.61, 3.14], "O94": [5.19, 0.52, 3.26], "Pd108": [6.65, 10.31, 3.08]}}, {"charge": "−2", "unpaired_electrons": 0, "carriers": "on or beside the defect", "lowest_of_the_charges_tried_at_fermi_levels": "above 2.13 eV and below 3.97 eV", "formation_energy_in_r2scan_ev": 12.71, "correction_included_in_hse06_ev": 0.61, "bonds_of_the_added_Pd": "O at 1.97, O at 1.98, O at 1.99, O at 2.07 Å", "other_minima": [{"uncorrected_energy_over_this_in_hse06_ev": 0.88, "unpaired_electrons": 2}], "unpaired_electrons_tried_in_either_method": [0, 2], "starts": {"HSE06": 2, "r²SCAN": 16}, "largest_force_ev_per_angstrom": 0.022, "relaxed_positions_of_atoms_that_moved_over_0.15_angstrom": {"Hf2": [5.84, 1.01, 1.4], "Hf25": [4.31, 10.07, 9.95], "Hf33": [5.13, 1.15, 5.12], "O40": [3.29, 8.52, 10.85], "O44": [6.82, 2.35, 5.06], "O52": [7.61, 0.38, 11.5], "O58": [4.91, 10.33, 0.98], "O60": [5.21, 0.92, 7.28], "O67": [8.31, 9.23, 2.59], "O68": [4.76, 10.1, 5.41], "O75": [7.79, 0.74, 2.99], "O86": [7.06, 11.25, 5.41], "O90": [5.66, 8.59, 3.09], "O94": [5.21, 0.49, 3.28], "Pd108": [6.71, 10.28, 3.05]}}, {"charge": "−3", "unpaired_electrons": 1, "carriers": "on or beside the defect", "formation_energy_in_r2scan_ev": 15.93, "correction_included_in_hse06_ev": 1.19, "bonds_of_the_added_Pd": "O at 2.10, O at 2.13, O at 2.16, O at 2.30 Å", "atoms_with_most_spin": [{"atom": "Pd108", "spin": 0.73}], "other_minima": [{"uncorrected_energy_over_this_in_hse06_ev": 0.23, "unpaired_electrons": 1}], "unpaired_electrons_tried_in_either_method": [1, 3], "starts": {"HSE06": 2, "r²SCAN": 14}, "largest_force_ev_per_angstrom": 0.026, "relaxed_positions_of_atoms_that_moved_over_0.15_angstrom": {"Hf2": [5.85, 1.03, 1.46], "Hf25": [4.33, 10.08, 9.97], "Hf33": [5.13, 1.17, 5.13], "O40": [3.3, 8.54, 10.85], "O44": [6.82, 2.38, 5.09], "O52": [7.6, 0.35, 11.49], "O58": [4.92, 10.33, 1.01], "O60": [5.21, 0.92, 7.31], "O67": [8.38, 9.13, 2.47], "O68": [4.76, 10.12, 5.41], "O75": [7.81, 0.93, 2.97], "O86": [7.06, 11.27, 5.41], "Pd108": [6.71, 10.28, 3.14]}}, {"charge": "−4", "unpaired_electrons": 0, "carriers": "on or beside the defect", "lowest_of_the_charges_tried_at_fermi_levels": "above 3.97 eV", "formation_energy_in_r2scan_ev": 18.87, "correction_included_in_hse06_ev": 1.83, "bonds_of_the_added_Pd": "O at 2.07, O at 2.09, O at 2.49, Hf at 3.08 Å", "unpaired_electrons_tried_in_either_method": [0, 2], "starts": {"HSE06": 1, "r²SCAN": 17}, "largest_force_ev_per_angstrom": 0.024, "relaxed_positions_of_atoms_that_moved_over_0.15_angstrom": {"Hf1": [6.71, 6.87, 3.51], "Hf2": [5.9, 0.98, 1.57], "Hf3": [10.33, 9.28, 6.59], "Hf22": [9.84, 7.94, 3.26], "Hf25": [4.33, 10.11, 9.99], "Hf27": [3.83, 8.47, 4.31], "Hf29": [8.63, 1.17, 4.76], "Hf32": [8.98, 10.76, 1.68], "Hf33": [5.12, 1.13, 5.09], "O40": [3.33, 8.59, 10.89], "O43": [6.63, 6.46, 8.87], "O44": [6.81, 2.34, 5.01], "O45": [9.5, 11.08, 6.04], "O49": [9.72, 6.69, 1.51], "O52": [7.58, 0.27, 11.46], "O58": [5.05, 10.31, 1.03], "O61": [8.3, 7.37, 4.63], "O62": [6.85, 8.24, 7.24], "O67": [8.35, 9.01, 2.41], "O68": [4.72, 10.14, 5.42], "O81": [9.36, 8.22, 8.04], "O86": [7.03, 11.24, 5.34], "O94": [4.97, 0.7, 3.28], "O104": [4.67, 9.68, 8.04], "Pd108": [7.81, 9.4, 4.82]}}]}